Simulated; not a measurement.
{"formula": "Tl2CaNpS4", "space_group": "P2/m", "property": "band gap", "method": {"name": "HSE06, without phonons or spin–orbit coupling", "program": "dft", "known_error": "We have no test on such magnets, and in our tests on four magnetic dioxides of actinides HSE06 missed the measured gap by 0.3 eV on average."}, "notes": ["Whether the gap is direct is judged in the zone of the magnetic cell, which is twice as large as the crystal's primitive cell and folds its bands.", "HSE06 with spin–orbit coupling isn't set up here for magnets.", "Spin–orbit coupling, which is left out, splits a partly filled f shell, and may change this gap markedly.", "The remaining notes are on the crystal's structure and ground state.", "A partly filled 5f shell has several states in r²SCAN, and a calculation can end in one that is up to 0.1 eV per atom above the lowest, with another gap and another ranking of the magnetic orders.", "The ground state's moments on neptunium are the spins alone, without the orbital moments that spin–orbit coupling brings. The real moments on neptunium, and their order, may be quite different, or they may vanish.", "r²SCAN puts the filled 5f levels of neptunium too high and the empty ones too low, so the real gap may be much wider than r²SCAN's.", "r²SCAN+rVV10 can choose the wrong magnetic order, or give one to a crystal that really has none."], "structure": {"cell": {"a": 6.965, "b": 4.068, "c": 7.765, "beta": 107.36}, "sites": [["Tl", "1a", 0, 0, 0], ["Tl", "1e", 0.5, 0.5, 0], ["Ca", "1f", 0, 0.5, 0.5], ["Np", "1g", 0.5, 0, 0.5], ["S", "2m", 0.2504, 0, 0.7004], ["S", "2n", 0.2775, 0.5, 0.2991]], "relaxed_in": "r²SCAN+rVV10", "starting_structure": "a calculated one from the Alexandria database"}, "values": {"band_gap_eV": 1.47, "gap_type": "indirect", "least_direct_gap_eV": 2.04, "band_gap_with_spin_orbit_eV": null}, "ground_state": {"method": "r²SCAN+rVV10", "program": "dft", "energy_above_hull_meV_per_atom": 16, "band_gap_eV": 0.76, "band_gap_with_spin_orbit_eV": 0.67, "magnetic_order": "antiferromagnetic"}, "run_times": {"this_property": ["HSE06 single point with band energies, 2 runs (16 atoms, 18 k-points, bands at 8 k-points, spin-polarised): 10 to 13 min each on 16 vCPUs (Intel Xeon).", "PBEsol+U single point, 2 runs (16 atoms, 8 k-points, spin-polarised): 27 s to 2.5 min each on 4 vCPUs (Intel Xeon).", "PBEsol+U search for the lowest filling of the orbitals (16 atoms, 8 k-points, spin-polarised, light settings): 2.4 min on 4 vCPUs (Intel Xeon).", "Together these used 6.6 vCPU-hours."]}}